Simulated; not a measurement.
{"formula": "SrPdIn3", "space_group": "I4mm", "property": "electric field gradients and quadrupole couplings", "method": {"name": "r²SCAN", "program": "our DFT code", "known_error": "In our tests on 74 crystals, 83 quadrupole couplings of various elements lay typically 10% from the measured ones, and within 25% four times in five, though small ones can be far off."}, "notes": ["The gradients are for atoms at rest. Vzz is the tensor's principal value of largest size. A coupling is the size of eQVzz/h, for the isotope's tabulated quadrupole moment Q (Stone, IAEA, INDC(NDS)-0833, 2021). A site's number counts its element's sites in the structure's order.", "Spin–orbit coupling is left out, which can move the gradients at and beside In. In our tests it moved some heavy elements' by next to nothing, and Bi's in Bi₂Se₃ by over half.", "The gradient at Pd is what is left of large parts that cancel. In our repeats of gradients over 0.3 × 10²¹ V/m² that passed our other checks, our DFT code's and VASP's sizes differed by over a quarter at 3 of 36 sites of Pd and 12 of 55 of Pt."], "caution": "Some of these results are doubtful; see the notes after them.", "structure": {"cell": {"a": 4.643, "c": 11.933}, "sites": [["Sr", "2a", 0, 0, 0], ["Pd", "2a", 0, 0, 0.3814], ["In", "2a", 0, 0, 0.6029], ["In", "4b", 0, 0.5, 0.2631]], "relaxed_in": "r²SCAN", "starting_structure": "a calculated one from the Alexandria database"}, "values": {"sites": {"Sr": {"Vzz_1e21_V_per_m2": 3.58, "asymmetry": 0.0, "isotope": "87Sr", "quadrupole_coupling_size_MHz": 26.4, "highest_NQR_line_MHz": 4.4}, "Pd": {"Vzz_1e21_V_per_m2": -1.72, "asymmetry": 0.0, "isotope": "105Pd", "quadrupole_coupling_size_MHz": 27.5, "highest_NQR_line_MHz": 8.26}, "In1": {"Vzz_1e21_V_per_m2": -4.95, "asymmetry": 0.0, "Vzz_axis": "along c (towards a neighbouring Pd)", "isotope": "115In", "quadrupole_coupling_size_MHz": 92.3, "highest_NQR_line_MHz": 15.4}, "In2": {"Vzz_1e21_V_per_m2": 7.01, "asymmetry": 0.24, "Vzz_axis": "at right angles to c", "isotope": "115In", "quadrupole_coupling_size_MHz": 131, "highest_NQR_line_MHz": 21.7}}}, "ground_state": {"method": "r²SCAN", "program": "our DFT code", "energy_above_hull_meV_per_atom": 27, "magnetic_order": "none"}, "notes_on_the_results": {"notes": ["By Löwdin's projections, In1's p orbital along the axis of Vzz holds 0.72 electrons, and the two across it 0.71 each on average; In2's p orbital along the axis of Vzz holds 0.61 electrons, and the two across it 0.71 each on average. These counts move charge from anions to cations, so they compare only between sites with like neighbours, and to about 0.03 electron. In our tests an imbalance of under 0.2 electron followed the gradient poorly.", "At Sr and Pd, a coarser mesh of k-points may change the gradient by up to a quarter, or by 0.04 × 10²¹ V/m² where it is small."]}, "run_times": {"this_property": ["Our DFT code, r²SCAN single point with electric field gradients, 2 runs (5 atoms): 40 s (1,600 k-points) and 66 s (3,087 k-points) on 4 vCPUs (Intel Xeon).", "Our DFT code, r²SCAN single point (5 atoms, 864 k-points): 41 s on 4 vCPUs (Intel Xeon).", "Together these used 9.8 vCPU-minutes."]}}